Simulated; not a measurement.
{"formula": "C15H12N4O4S", "space_group": "P-1", "property": "refractive index and optical absorption", "method": {"name": "r²SCAN+rVV10 by independent particles, moved to HSE06's gap, without excitons, local fields, phonons or spin–orbit coupling", "program": "dft", "known_error": "In our tests on three crystals of molecules or rare-gas atoms the refractive index was 6 to 9% too high, partly because their relaxed cells are denser than the measured ones."}, "notes": ["Local fields, which are strong in a molecule or a molecular ion, would lower the index most along its bonds, and can halve the birefringence, though they hardly changed a carbonate's.", "The onsets rest on HSE06's gap, which is too narrow in such crystals, and leave out excitons, which lower a real edge and so take back much of that error, or reverse it. In our two tests, that gap lay 0.3 and 0.4 eV above the measured edge of absorption.", "Coordinates of k are in the reciprocal axes of the conventional cell.", "The remaining notes are on the crystal's structure and ground state.", "In a crystal of molecules, the gap in r²SCAN+rVV10 was typically 35 to 45% narrower than by G₀W₀ in our tests."], "structure": {"cell": {"a": 6.829, "b": 9.736, "c": 11.735, "alpha": 102.75, "beta": 98.2, "gamma": 104.11}, "sites": [["C", "2i", 0.015, 0.23, 0.2095], ["C", "2i", 0.0237, 0.2735, 0.1063], ["C", "2i", 0.1734, 0.4474, 0.6992], ["C", "2i", 0.1925, 0.9474, 0.9665], ["C", "2i", 0.197, 0.4448, 0.819], ["C", "2i", 0.2195, 0.899, 0.3697], ["C", "2i", 0.2731, 0.8872, 0.4846], ["C", "2i", 0.2843, 0.5659, 0.6662], ["C", "2i", 0.302, 0.8279, 0.2803], ["C", "2i", 0.333, 0.5633, 0.9046], ["C", "2i", 0.4226, 0.1922, 0.0258], ["C", "2i", 0.4218, 0.6883, 0.7525], ["C", "2i", 0.4349, 0.7473, 0.309], ["C", "2i", 0.4461, 0.6864, 0.8743], ["C", "2i", 0.48, 0.7402, 0.426], ["H", "2i", 0.1149, 0.3793, 0.102], ["H", "2i", 0.0686, 0.3554, 0.6301], ["H", "2i", 0.1173, 0.9645, 0.3513], ["H", "2i", 0.112, 0.3506, 0.8441], ["H", "2i", 0.215, 0.9412, 0.558], ["H", "2i", 0.2614, 0.8331, 0.1889], ["H", "2i", 0.2668, 0.5644, 0.5726], ["H", "2i", 0.3409, 0.065, 0.1402], ["H", "2i", 0.3551, 0.5659, 0.9984], ["H", "2i", 0.4178, 0.3212, 0.5463], ["H", "2i", 0.4663, 0.8033, 0.6277], ["H", "2i", 0.5029, 0.6913, 0.2419], ["O", "2i", 0.0862, 0.2508, 0.4074], ["O", "2i", 0.2364, 0.434, 0.3418], ["O", "2i", 0.4015, 0.1968, 0.9209], ["O", "2i", 0.4732, 0.1964, 0.2786], ["N", "2i", 0.0937, 0.8274, 0.9934], ["N", "2i", 0.1194, 0.3102, 0.3258], ["N", "2i", 0.32, 0.0652, 0.0519], ["N", "2i", 0.4006, 0.8092, 0.5116], ["S", "2i", 0.148, 0.9458, 0.8168]], "relaxed_in": "r²SCAN+rVV10", "starting_structure": "a measured one from the Crystallography Open Database"}, "values": {"refractive_index_at_long_wavelengths": 1.9, "electronic_permittivity": 3.6, "refractive_index_at_589_nm": 2.02, "refractive_index_at_589_nm_by_polarisation": {"at 22° from a": 1.68, "at 40° from b": 2.0, "at 43° from c": 2.33}, "birefringence_at_long_wavelengths": 0.465, "birefringence_at_589_nm": 0.648, "abbe_number": 5.8, "onset_of_direct_absorption_at_1_per_μm_eV": 2.84, "onset_above_band_gap_eV": 0.01, "onset_of_direct_absorption_at_10_per_μm_eV": 2.84, "direct_absorption_at_589_nm_per_μm": 0, "efficiency_of_an_ideal_solar_cell_0.5_μm_thick_by_direct_absorption_percent": 6.4}, "ground_state": {"method": "r²SCAN+rVV10", "program": "dft", "energy_above_hull_meV_per_atom": 317, "magnetic_order": "none"}, "notes_on_the_results": {"notes": ["Every transition is moved up by 0.72 eV, which makes the least direct gap 2.84 eV, as in HSE06. That is also its band gap, to within 0.02 eV.", "The transition across r²SCAN+rVV10's least direct gap, at a point near k = (0.43, 0.24, −0.32), is weak: its Kane energy 2|p|²/m is 0.48 eV, as a mean over polarisations. The first transition at that point whose mean Kane energy is 1 eV or more lies 1.86 eV higher. But absorption is strong just above that gap, so the transition across the least direct gap doesn't describe the edge.", "Some polarisation reaches 1 per μm at 2.84 eV, and at 2.96 eV all of them do, a spread of 0.12 eV. The first polarisation lies at 52° from c and the last at 24° from b, 81° apart.", "Up to 10 eV, the mean ε₂, smoothed by 0.1 eV, has 7 peaks, of which the lowest in energy and the most prominent are 2.5 at 3.3 eV, 1.7 at 4.1 eV, 2.9 at 5.2 eV and 3.5 at 6.3 eV.", "Sunlight (AM1.5G) offers 2.9 mA/cm² above the band gap of 2.83 eV, of which a film 500 nm thick on a mirror, with no reflection at its front, absorbs 2.8. With only the radiative loss of a perfect absorber with that gap, a film's efficiency would be 6.4%.", "The remaining notes are on the crystal's structure and ground state.", "Its volume ends 5% smaller than in the measured structure from which it began. The calculation leaves out thermal and zero-point expansion."]}, "run_times": {"this_property": ["HSE06 single point with band energies (72 atoms, 12 k-points, bands at 8 k-points): 89 s on 32 vCPUs (Intel Xeon).", "r²SCAN+rVV10 single point with independent-particle optics (72 atoms, 30 k-points, 296 bands, k·p interpolation between the k-points): 1.9 min on 16 vCPUs (Intel Xeon).", "r²SCAN+rVV10 single point with independent-particle optics (72 atoms, 30 k-points, 1 k-point for the optics, 93 empty bands): 98 s on 16 vCPUs (Intel Xeon).", "Together these used 1.7 vCPU-hours."]}}